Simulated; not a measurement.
{"material": "Ni₂In₃", "family": "compounds of solder joints and wire bonds", "design": {"compound": "Ni2In3", "pad": "Ni", "solder": "In"}, "formula": "Ni2In3", "started_from": "a measured structure of the plain compound (Zeitschrift für Metallkunde 41, 401, 1950; Crystallography Open Database 1538148)", "space_group_of_that_start": "P-3m1", "method": "r²SCAN, at 0 K, with the cell and atoms relaxed and without spin–orbit coupling", "check_against_measurements": {"summary": "For plain compounds the change of volume passed its check against diffraction, where differences between two missed by 1.6 percentage points (root mean square, 106 crystals), or 2.1 for those of Fe and Co (19). Differences in the heat missed calorimetry's by 11 kJ for each mole of atoms on 44 crystals, and by 9 on 8 of Fe and Co. Young's modulus was compared with measurements on 15, one of them calculated in another structure, while Fe₃Al, tried later, gave no value. The energy above rivals is unchecked.", "properties": {"change of volume": {"bar": "met", "least_change_taken_as_resolved": "2.2 percentage points"}, "heat of reaction": {"bar": "missed, with an error in a change of 11 kJ for each mole of atoms, against a bar of 8 and 27 for predicting no change", "least_change_taken_as_resolved": "11.1 kJ/mol of atoms"}, "Young's modulus": {"bar": "missed, with an error in a ratio of a factor of 1.33, against a bar of 1.22 and 1.58 for predicting no change", "least_change_taken_as_resolved": "34%"}}}, "warnings": "The compound is in the lowest of the ordered structures that were tried, which isn't always the one that is known, and it may form only when hot or under pressure. Most measured compounds of Cu, Ni, Fe and Co give out more heat than is calculated, so a positive heat needn't mean that one doesn't form. The rivals are the elements and a list of binary compounds, calculated in the same way, with no solid solutions or ternary compounds. Phonons aren't tested.", "volume_change_on_forming_from_the_solid_elements_percent": -11.88, "heat_of_formation_kJ_per_mole_of_atoms": -21.5, "energy_above_its_rivals_kJ_per_mole_of_atoms": -1.97, "rivals_lowest_mixture_by_shares_of_the_atoms": {"Ni3In7": 0.5, "NiIn": 0.5}, "largest_move_of_an_atom_on_relaxing_angstrom": 0.03, "largest_strain_of_the_cells_shape_percent": 0.0, "passes_the_test_of_stability": true, "test_of_stability": "On relaxing, no atom moves by over 0.6 Å and the cell's shape strains by at most 12%. The crystal also lies at most 5 kJ for each mole of atoms above its rivals, or, if the compound without additives already lies above its own rivals, at most 5 kJ more than that.", "volume_cubic_angstrom_per_atom": 17.598, "density_g_per_cm3": 8.716, "structure_before_relaxing": {"cell_angstrom": [[4.387, 0.0, 0.0], [-2.1935, 3.7993, 0.0], [0.0, 0.0, 5.295]], "symbols": ["Ni", "Ni", "In", "In", "In"], "fractional_positions": [[0.33333, 0.66667, 0.135], [0.66667, 0.33333, 0.865], [0.0, 0.0, 0.0], [0.33333, 0.66667, 0.641], [0.66667, 0.33333, 0.359]]}, "structure_after_relaxing": {"cell_angstrom": [[4.3831, 0.0, -0.0], [-2.1916, 3.7959, 0.0], [-0.0, -0.0, 5.2886]], "symbols": ["Ni", "Ni", "In", "In", "In"], "fractional_positions": [[0.33333, 0.66667, 0.14143], [0.66667, 0.33333, 0.85857], [0.0, 0.0, 0.0], [0.33333, 0.66667, 0.64661], [0.66667, 0.33333, 0.35339]]}, "hill_moduli_GPa": {"young": 142.9, "bulk": 109.1, "shear": 55.7}, "elastic_constants_in_the_relaxed_structures_axes_GPa": [[172.7, 81.1, 64.1, 2.6, -0.0, -0.0], [81.1, 172.7, 64.1, -2.6, -0.0, -0.0], [64.1, 64.1, 220.3, -0.0, -0.0, 0.0], [2.6, -2.6, -0.0, 59.5, 0.0, -0.0], [-0.0, -0.0, -0.0, 0.0, 59.5, 2.6], [-0.0, -0.0, 0.0, -0.0, 2.6, 45.8]], "elasticity": "Voigt order xx, yy, zz, yz, xz, xy, with engineering shears, from stresses under strains of about 1% with the atoms relaxed. The moduli are Hill's means for random grains.", "run_times": ["r²SCAN relaxation of the cell, 2 runs (5 atoms): 89 to 93 s each on 4 vCPUs (AMD EPYC).", "r²SCAN relaxation in a strained cell, 4 runs (5 atoms): 91 to 329 s each on 16 vCPUs (AMD EPYC, Intel Xeon).", "r²SCAN relaxation in a strained cell, 2 runs (5 atoms): 86 to 108 s each on 4 vCPUs (AMD EPYC).", "r²SCAN bands in the DFT code (5 atoms): 10 s on 16 vCPUs (AMD EPYC)."]}